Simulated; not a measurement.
{"formula": "C2H8N6NiS2", "space_group": "P2_1/c", "property": "refractive index and optical absorption", "method": {"name": "r²SCAN+rVV10 by independent particles, moved to HSE06's gap, without excitons, local fields, phonons or spin–orbit coupling", "program": "dft", "known_error": "In our tests on three crystals of molecules or rare-gas atoms the refractive index was 6 to 9% too high, partly because their relaxed cells are denser than the measured ones."}, "notes": ["The onsets rest on HSE06's gap, which is too narrow in such crystals, and leave out excitons, which lower a real edge and so take back much of that error, or reverse it. In our two tests, that gap lay 0.3 and 0.4 eV above the measured edge of absorption.", "Coordinates of k are in the reciprocal axes of the conventional cell."], "caution": "Some of these results are doubtful; see the notes after them.", "structure": {"cell": {"a": 9.28, "b": 6.819, "c": 5.881, "beta": 97.11}, "sites": [["Ni", "2a", 0, 0, 0], ["C", "4e", 0.3101, 0.044, 0.1588], ["N", "4e", 0.1616, 0.5826, 0.3558], ["N", "4e", 0.3069, 0.5414, 0.4604], ["N", "4e", 0.4365, 0.1098, 0.2684], ["H", "4e", 0.1546, 0.7319, 0.3285], ["H", "4e", 0.1537, 0.5195, 0.1962], ["H", "4e", 0.4393, 0.1664, 0.4271], ["H", "4e", 0.4679, 0.5807, 0.2974], ["S", "4e", 0.1519, 0.0837, 0.2899]], "relaxed_in": "r²SCAN+rVV10", "starting_structure": "a measured one from the Crystallography Open Database"}, "values": {"refractive_index_at_long_wavelengths": 1.89, "electronic_permittivity": 3.59, "refractive_index_at_589_nm": 1.94, "refractive_index_at_589_nm_by_polarisation": {"along b": 1.77, "at 27° from c": 1.97, "at 34° from a": 2.06}, "birefringence_at_long_wavelengths": 0.265, "birefringence_at_589_nm": 0.288, "abbe_number": 29, "onset_of_direct_absorption_at_1_per_μm_eV": 3.72, "onset_above_band_gap_eV": 0.09, "onset_of_direct_absorption_at_10_per_μm_eV": 5.5, "direct_absorption_at_589_nm_per_μm": 0, "efficiency_of_an_ideal_solar_cell_0.5_μm_thick_by_direct_absorption_percent": 0.5}, "ground_state": {"method": "r²SCAN+rVV10", "program": "dft", "energy_above_hull_meV_per_atom": 165, "magnetic_order": "none"}, "notes_on_the_results": {"notes": ["Every transition is moved up by 1.87 eV, which makes the least direct gap 3.71 eV, as in HSE06. The band gap in HSE06 is 3.63 eV, and without phonons nothing is absorbed between the two.", "The transition across r²SCAN+rVV10's least direct gap, at a point near k = (0.03, 0.28, 0.39), is weak: its Kane energy 2|p|²/m is 0.01 eV, as a mean over polarisations. The first transition at that point whose mean Kane energy is 1 eV or more lies 2.06 eV higher.", "Some polarisation reaches 1 per μm at 3.71 eV, but from 4.64 to 4.90 eV none does, and only at 4.99 eV do they all. The first polarisation lies along b and the last along b, 0° apart. In between, the strongest absorption falls back to 0.00 per μm, at 4.80 eV.", "Up to 11 eV, the mean ε₂, smoothed by 0.1 eV, has 5 peaks, of which the lowest in energy and the most prominent are 0.34 at 3.9 eV, 4.6 at 6.1 eV, 4.3 at 6.7 eV and 4.0 at 8.7 eV.", "The shift exceeds the gap that it corrects, so the strength of the absorption near the edge is uncertain.", "A weaker band lies below the main absorption, and the onset at 1 per μm may be either's.", "The remaining notes are on the crystal's structure and ground state.", "Its volume ends 6% smaller than in the measured structure from which it began. The calculation leaves out thermal and zero-point expansion.", "In our tests on crystals of molecules, so narrow a gap in r²SCAN+rVV10 was typically 40 to 50% narrower than HSE06's."]}, "run_times": {"this_property": ["HSE06 single point with band energies (38 atoms, 30 k-points, bands at 8 k-points): 41 s on 16 vCPUs (AMD EPYC).", "r²SCAN+rVV10 single point with independent-particle optics (38 atoms, 54 k-points, 177 bands, k·p interpolation between the k-points): 34 s on 16 vCPUs (AMD EPYC).", "r²SCAN+rVV10 single point with independent-particle optics (38 atoms, 54 k-points, 1 k-point for the optics, 60 empty bands): 17 s on 16 vCPUs (Intel Xeon).", "Together these used 25 vCPU-minutes."]}}